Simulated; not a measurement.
{"formula": "RaFeCl4", "space_group": "I4_122", "property": "relaxed structure and formation energy", "method": {"name": "r²SCAN+U+rVV10 (U = 2.5 eV on Fe)", "program": "dft", "known_error": "On oxides and halides with a U in our tests, it missed measured formation enthalpies by 0.03 eV per atom and volumes by 2% on average."}, "notes": ["DFT took every step of the relaxation. No distortion of lower symmetry was looked for, except any that an order of spins or orbitals brings, so the crystal may be unstable against one.", "The values with spin–orbit coupling rest on a further run, with no atom moved and the spins started along c. All the others leave it out.", "The hull is built from a list of measured and predicted phases of these elements, in the same method. Most of those were relaxed by a learned potential and then loosely by DFT, which in a few left the potential's cell as it was.", "The energies of the metals with a U, and of O₂, F₂ and Cl₂, each have a shift that is fitted to measured formation enthalpies.", "The formation energy is relative to bcc Ra, Fe's fitted energy and Cl₂'s fitted energy.", "Our list of phases has no other structure of this formula, so none was compared.", "Nearly all the compounds of Ra from which the hull is built are copies of like elements' compounds, so a missing competing phase is likelier than usual.", "Radium has no stable isotope, so this crystal is radioactive.", "In our tests on five chlorides and bromides, the gap in r²SCAN with a U was up to 1.5 eV too narrow.", "r²SCAN+U+rVV10 can choose the wrong magnetic order, or give one to a crystal that really has none.", "With a U, an order of the d orbitals can distort a crystal far more than it really does."], "caution": "Some of these results are doubtful; see the notes after them.", "values": {"formation_energy_eV_per_atom": -1.975, "energy_above_hull_meV_per_atom": 82, "band_gap_eV": 2.96, "gap_is_direct": false, "least_direct_gap_eV": 3.01, "density_g_per_cm3": 3.47, "volume_Å3_per_atom": 33.76, "magnetic_order": "antiferromagnetic", "kind_of_order_is_decided_in_this_method": true, "net_moment_μB_per_formula_unit": 0.0, "formation_energy_with_spin_orbit_eV_per_atom": -1.972, "band_gap_with_spin_orbit_eV": 2.94, "dimensions_of_bonding": 3, "is_polar": false, "nearest_neighbours_Å": {"Fe–Cl": 2.31, "Ra–Cl": 3.19}, "neighbours": {"Ra": "8 Cl (4 at 3.19 and 4 at 3.27 Å)", "Fe": "4 Cl at 2.31 Å [FeCl₄ tetrahedron, angles 102 to 116°]", "Cl": "1 Fe at 2.31 Å and 2 Ra at 3.19 and 3.27 Å"}, "lowest_mixture_of_other_formulas": [{"formula": "FeCl2", "space_group": "C2/m", "share_of_atoms": 0.5, "formation_energy_eV_per_atom": -1.217, "structure_is_from": "the Materials Project"}, {"formula": "RaCl2", "space_group": "Pnma", "share_of_atoms": 0.5, "formation_energy_eV_per_atom": -2.896, "structure_is_by_analogy": true}], "energy_above_that_mixture_meV_per_atom": 82}, "structure": {"cell": {"a": 9.835, "c": 8.375}, "sites": [["Ra", "4a", 0, 0, 0], ["Fe", "4b", 0, 0, 0.5], ["Cl", "16g", 0.0064, 0.6825, 0.9243]], "relaxed_in": "r²SCAN+U+rVV10 (U = 2.5 eV on Fe)", "before_relaxation": {"source": "a guess, made by putting other elements into a known structure and scaling its cell", "space_group": "I4_1/amd", "origin_choice": 2, "cell": {"a": 9.902, "c": 8.371}, "sites": [["Ra", "4a", 0, 0.75, 0.125], ["Fe", "4b", 0, 0.25, 0.375], ["Cl", "16h", 0, 0.0709, 0.2003]]}}, "notes_on_the_results": {"notes": ["The crystal's relaxation began in space group I4_1/amd with 12 atoms in the primitive cell, and didn't keep that symmetry.", "Through its 8 Cl, Ra shares edges with 4 Ra and 2 Fe, and corners with 4 Fe. Through its 4 Cl, Fe shares edges with 2 Ra, and corners with 4 Ra.", "Occupations of the d shells' natural orbitals, out of 1 for each spin, with U = 2.5 eV on Fe: Fe, majority 1.00 × 3, 0.99 × 2 and minority 0.99, 0.10, 0.08, 0.07, 0.05.", "The electrons with a U may settle in several states, and this is the lowest that a search found in this cell. The orbitals with a U have less symmetry than the starting structure, and the atoms were free to follow.", "The band gap is indirect, from a point near k = (0.48, 0.48, 0.45) to Γ. The least direct gap lies at a point near k = (0.51, 0.44, 0.42). Here k is in the reciprocal axes of the conventional cell."]}, "run_times": {"relaxation_and_ground_state": ["r²SCAN+U+rVV10 single point, 11 runs (12 atoms): from 26 s (3×3×3 k-mesh, light settings) to 2.7 min (3×3×3 k-mesh, spin-polarised) on 4 vCPUs (Intel Xeon), summing to 16 min.", "r²SCAN+U+rVV10 single point, 3 runs (24 atoms, 16 k-points, spin-polarised, light settings): 42 to 46 s each on 16 vCPUs (Intel Xeon), summing to 2.2 min.", "r²SCAN+U+rVV10 search for the lowest filling of the orbitals, 3 runs (12 atoms, 2×2×2 k-mesh, spin-polarised, light settings): 46 s to 5.2 min each on 4 vCPUs (Intel Xeon), summing to 11 min.", "r²SCAN+U+rVV10 relaxation, 5 runs (12 atoms, spin-polarised): from 85 s to 4.1 min (both of those: 5×5×5 k-mesh, 2 steps) on 16 vCPUs (Intel Xeon), summing to 11 min.", "r²SCAN+U+rVV10 single point with band energies, 4 runs (12 atoms, spin-polarised): from 60 s (3×3×3 k-mesh, bands at 16 k-points) to 2.2 min (5×5×5 k-mesh, bands at 51 k-points) on 16 vCPUs (Intel Xeon), summing to 6.1 min.", "r²SCAN+U+rVV10+SOC single point with band energies (12 atoms, 3×3×3 k-mesh, bands at 16 k-points): 2.5 min on 16 vCPUs (Intel Xeon).", "Together these used 7.7 vCPU-hours."]}}